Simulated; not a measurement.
{"formula": "Mg3MnCo8", "space_group": "R3m", "property": "orbital make-up of the electronic states", "method": {"name": "r²SCAN, with Löwdin's projections of the states", "program": "our DFT code", "known_error": "In our tests on 61 crystals, our DFT code and VASP agreed within 0.05 eV on a centre and 1 point on a share nine times in ten, but another choice of orbitals often changes a share by 10 to 60% of itself, and typically moves a centre by 0.1 eV, or by 0.3 for an early metal's d and 0.7 for a metal's p."}, "notes": ["Our DFT code projects the states on free atoms' orbitals, made orthogonal by Löwdin's method, and our own script averages over energy, so counts and shares are approximate.", "A shell's centre is the mean energy of the middle 80% of its filled states, over all its element's atoms, and its marks are the means around their 10% and 90% points. Its count includes its share of the bonds, so a formally empty shell has one too.", "Energies are from the Fermi level, and states are counted down to −12 eV. A shell may have gaps between its marks, so its centre is a mean and needn't be a level. Weight in a distant band can pull a mark far out, and the centre too.", "Densities of states are of both spins, and are converged to about 5%, except beside narrow peaks and in dips. Those at the Fermi level are averaged over about 0.1 eV, so beside a steep edge they take in its tail.", "The rest of the states lies in shells that aren't named, such as most elements' outer s, or in no orbital, as between the atoms. Most metals' empty p shells aren't projected on, so their neighbours' counts and shares take in part of that weight.", "The remaining notes are on the crystal's structure and ground state.", "r²SCAN puts the magnetic metals Cr, Fe and Co too low in energy beside many of their compounds, so one that has been made can seem unstable, most of all where that element is among its competing phases.", "r²SCAN can give a metal moments that are too large, or that the real one lacks, and can choose the wrong order."], "values": {"filled_shells": {"Mn 3d": {"electrons_per_atom": 5.7, "centre_eV": -2.65, "lower_mark_eV": -4.3, "upper_mark_eV": -1.3}, "Co 3d": {"electrons_per_atom": 7.8, "centre_eV": -2.81, "lower_mark_eV": -4.6, "upper_mark_eV": -1.0}}, "states_at_the_fermi_level_per_eV_per_atom": 0.65, "mean_states_per_eV_per_atom_in_ranges_from_the_fermi_level": {"−1.5 to 0 eV": 0.76, "−0.3 to 0 eV": 0.57, "0 to 0.3 eV": 0.9, "0 to 1.5 eV": 0.92}, "shares_at_the_fermi_level_percent": {"Co 3d": 76, "Mn 3d": 3, "the rest": 21}, "states_at_the_fermi_level_per_eV_per_atom_of_its_element": {"Mn 3d": 0.23, "Co 3d": 0.75}}, "structure": {"cell": {"a": 4.801, "c": 23.426}, "sites": [["Mg", "3a", 0, 0, 0], ["Mg", "3a", 0, 0, 0.1263], ["Mg", "3a", 0, 0, 0.5028], ["Mn", "3a", 0, 0, 0.6274], ["Co", "3a", 0, 0, 0.3138], ["Co", "3a", 0, 0, 0.8136], ["Co", "9b", 0.1668, 0.8332, 0.898], ["Co", "9b", 0.1675, 0.8325, 0.3962]], "relaxed_in": "r²SCAN", "starting_structure": "a calculated one from the Alexandria database"}, "ground_state": {"method": "r²SCAN", "program": "our DFT code", "energy_above_hull_meV_per_atom": 29, "magnetic_order": "ferromagnetic"}, "notes_on_the_results": {"notes": ["Within 1.5 eV of the Fermi level the density of states, per eV and atom and averaged over about 0.1 eV, is highest (1.29) at +0.80 eV. Within 1.5 eV of the Fermi level it is lowest (0.52) at −0.55 eV."]}, "run_times": {"this_property": ["Our DFT code, r²SCAN single point with density of states (12 atoms, 9×9×9 k-mesh, 16×16×16 k-mesh for the density of states, spin-polarised): 3.2 min on 16 vCPUs (AMD EPYC)."]}}